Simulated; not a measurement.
{"formula": "YbPt2", "space_group": "Fd-3m", "property": "relaxed structure and formation energy", "method": {"name": "r²SCAN", "program": "dft", "known_error": "On alloys and other crystals with few anions or none in our tests, it missed measured formation enthalpies by 0.05 eV per atom and volumes by 1.5% on average."}, "notes": ["A learned potential took the relaxation's first steps, and DFT finished it. No distortion of lower symmetry was looked for, except any that an order of spins or orbitals brings, so the crystal may be unstable against one.", "The values with spin–orbit coupling rest on a further run, with no atom moved. All the others leave it out.", "The hull is built from a list of measured and predicted phases of these elements, in the same method. Most of those were relaxed by a learned potential and then loosely by DFT, which in a few left the potential's cell as it was.", "In our tests the cohesive energies of 22 transition metals missed by 0.4 eV per atom on average, and a compound carries its elements' errors in proportion.", "The states at the Fermi level are averaged over about 0.1 eV.", "The formation energy is relative to fcc Yb and fcc Pt.", "r²SCAN binds trivalent Yb too weakly, by about 0.6 eV for each Yb atom beyond its usual error, and divalent YbCl₂ by 0.4, in our tests against measurement. It also puts Yb's filled 4f levels too high, which narrows the gap of a compound of divalent Yb or closes it."], "caution": "Some of these results are doubtful; see the notes after them.", "structure": {"origin_choice": 2, "cell": {"a": 7.617}, "sites": [["Yb", "8a", 0.125, 0.125, 0.125], ["Pt", "16d", 0.5, 0.5, 0.5]], "relaxed_in": "r²SCAN", "before_relaxation": {"source": "a measured one from the Crystallography Open Database", "space_group": "Fd-3m", "origin_choice": 2, "cell": {"a": 7.546}, "sites": [["Yb", "8a", 0.125, 0.125, 0.125], ["Pt", "16d", 0.5, 0.5, 0.5]]}}, "values": {"formation_energy_eV_per_atom": -1.124, "energy_above_hull_meV_per_atom": 0, "cohesive_energy_eV_per_atom": 5.59, "band_gap_eV": 0.0, "states_at_fermi_level_per_eV_per_atom": 1.18, "unenhanced_sommerfeld_coefficient_mJ_per_K2_per_mol_of_atoms": 2.78, "density_g_per_cm3": 16.93, "volume_Å3_per_atom": 18.41, "magnetic_order": "none", "formation_energy_with_spin_orbit_eV_per_atom": -1.127, "band_gap_with_spin_orbit_eV": 0.0, "states_at_fermi_level_with_spin_orbit_per_eV_per_atom": 1.97, "dimensions_of_bonding": 3, "is_polar": false, "nearest_neighbours_Å": {"Pt–Pt": 2.69, "Yb–Pt": 3.16}, "neighbours": {"Yb": "12 Pt at 3.16 Å and 4 Yb at 3.30 Å", "Pt": "6 Pt at 2.69 Å and 6 Yb at 3.16 Å [icosahedron]"}, "lowest_mixture_of_other_formulas": [{"formula": "YbPt3", "space_group": "R-3m", "share_of_atoms": 0.667, "formation_energy_eV_per_atom": -0.91, "structure_is_by_analogy": true}, {"formula": "YbPt", "space_group": "Cmcm", "share_of_atoms": 0.333, "formation_energy_eV_per_atom": -1.201, "structure_is_by_analogy": true}], "energy_above_that_mixture_meV_per_atom": -117}, "measured": ["Measured at an unlisted temperature: a = 7.546 Å (Iandelli and Palenzona, Journal of the Less-Common Metals 43, 205, 1975; COD 1523876). The relaxed volume is 2.9% larger.", "Measured: volume 16.75 Å³/atom (diffraction).", "Measured: volume 17.90 Å³/atom (diffraction)."], "notes_on_the_results": {"notes": ["The YbPt₃ in the mixture lies 41 meV per atom below a measured form, which is in space group Pm-3m (COD 2310233).", "The YbPt in the mixture lies 7 meV per atom below a measured form, which is in space group Pnma (COD 1523928).", "Learned potentials relaxed some other structures of this formula and put them higher, and DFT didn't calculate them, so one may still be lower. The nearest is in space group P6_3/mmc, and is estimated to lie about 50 meV per atom higher.", "The relaxed crystal is itself among the listed phases, one from the Materials Project, and the Materials Project or the COD lists a sample in its space group.", "No lower state came from starting with parallel or opposed spins.", "Spin–orbit coupling's change in the states at the Fermi level is so large that it may come from a sharp peak in the density of states, and is then unreliable."]}, "run_times": {"relaxation_and_ground_state": ["r²SCAN single point, 11 runs: from 4 s (6 atoms, 432 k-points, light settings) to 2.0 min (12 atoms, 216 k-points, spin-polarised, light settings) on 4 vCPUs (AMD EPYC), summing to 8.7 min.", "r²SCAN single point, 4 runs (12 atoms, spin-polarised, light settings): from 22 s to 45 s (both of those: 256 k-points) on 16 vCPUs (AMD EPYC), summing to 2.3 min.", "r²SCAN relaxation (6 atoms, 7×7×7 k-mesh, 5 steps): 29 s on 4 vCPUs (AMD EPYC).", "r²SCAN single point with band energies (6 atoms, 432 k-points, bands at 72 k-points): 11 s on 4 vCPUs (AMD EPYC).", "r²SCAN single point with density of states (6 atoms, 6×6×6 k-mesh, 12×12×12 k-mesh for the density of states): 10 s on 4 vCPUs (AMD EPYC).", "r²SCAN+SOC single point with density of states (6 atoms, 6×6×6 k-mesh, 12×12×12 k-mesh for the density of states): 27 s on 16 vCPUs (AMD EPYC).", "Together these used 81 vCPU-minutes."]}}